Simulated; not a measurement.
{"material": "amorphous SiO₂/largely crystalline HfO₂ with an oxide layer of 75% Zr and 25% Mg", "family": "dipole layers between amorphous silica and largely crystalline hafnia", "design": {"dopant": "Mg", "codopant": "Zr", "share": 75}, "added_cations_1e14_per_cm2": {"Mg": 1.81, "Zr": 5.44}, "method": "Learned potentials made this structure. NEP89 quenched the two films, and PET-MAD relaxed them, and then, with every mass set to 25 u, melted the middle of the stack at 5000 K, held it at 3200 K for 4.5 ps, cooled it to 1400 K in 9 ps and then to 100 K, and relaxed it. r²SCAN at 500 eV (PAW, Γ point, dipole correction) then relaxed it for up to 12 steps, towards 0.12 eV/Å. Atoms tagged 0 stayed where the potentials put them, and those tagged 2 moved as one body. The undoped stacks' and crystalline oxides' values were calculated beforehand in the DFT code, with the same PAW files. A threshold shift is the vacuum step of a blank, which is the same stack with a layer of HfO₂, less this stack's.", "check_against_measurements": "This method missed its check: for six elements, differences between mean shifts were 0.32 V off, where 0.25 was allowed and predicting no change gives 0.44. That supports a large change's direction, and not its size. The other quantities are unchecked. No measured shift was compared for Zr.", "limits": "There is no silicon channel, gate metal or fixed charge, and the layer was put at the interface by hand. The potentials have no explicit long-range electrostatics. PET-MAD's energies favour large dipoles more than r²SCAN's do, so it probably exaggerates differences between layers. The slab's free faces can set its gap. The melt's height is fixed by an assumed volume for each oxide, which the added thickness mostly repeats.", "note": "This is one small glass. Its step scatters from glass to glass by 0.6 to 1.2 V, depending on the layer, so only the mean of many is a prediction. A state's shares are as the DFT code divides it among the atoms, and another division would give other shares.", "zero_of_the_shifts": "The blank only adds HfO₂ to HfO₂, which should shift nothing, yet its vacuum step lies 0.26 ± 0.05 V from that of the stack with no layer, for an unknown cause. So the zero of these shifts is unsure by about that much, and those from the blank were mostly more negative than the measured ones. This layer's mean shift is negative from the blank and positive from the stack with no layer, so the calculation doesn't show which way it moves a threshold.", "threshold_shift_of_all_cells_V": {"mean": -0.092, "standard_error": 0.061, "cells": 128, "mean_from_the_stack_with_no_layer": 0.173}, "r2SCAN": {"vacuum_step_hafnia_less_silica_eV": -2.007, "slab_gap_eV": 3.568, "highest_filled_state_shares": {"O": 0.94, "Si": 0.04, "Hf": 0.0, "Zr": 0.0, "Mg": 0.02}, "lowest_empty_state_shares": {"O": 0.39, "Si": 0.0, "Hf": 0.6, "Zr": 0.01, "Mg": 0.0}, "threshold_shift_V": 0.384, "largest_force_left_eV_per_angstrom": 0.118, "dopants": {"Mg": {"effective_coordination_number": 4.1, "oxygen_bond_angstrom": 2.034, "share_of_its_oxygens_on_Si": 0.75, "share_of_its_oxygens_on_Hf": 0.38}, "Zr": {"effective_coordination_number": 5.05, "oxygen_bond_angstrom": 2.07, "share_of_its_oxygens_on_Si": 0.41, "share_of_its_oxygens_on_Hf": 0.41}}, "Si_O_Si_bridges": 40, "oxygens_on_one_Si": 16, "O_O_bonds": 0}, "structure_from_the_learned_potentials": {"cell_angstrom": [10.5, 10.5, 29.0], "elements": "O Si O Si O O O Si Si Si Si O O O O O O O Si O O O O O O O O Si Si O O O Si Si Si Si O O O O O Si O Si Si O O Si O O O Si Si Si O O Si O O O O O O O O O O Si Si O O Si O O O O Hf O Hf O Hf O O O O O O O Hf O O O O Hf O Hf Hf Hf Hf Hf O O O O O O O O Hf Hf O O O O O O O O Hf Hf O O Hf O Hf O O Hf O Hf O Hf O O Hf O Hf O Hf Hf O Hf O O Zr Zr Zr O O O Zr O Zr Zr O Mg Mg O O O O O O O O O", "tags": "1110001101110111100011001101110100101100111100011110000000010000010000011221121111111212211212212211222212111121112221121222222221121121221211221111111111111111111111", "positions_angstrom": [[8.795, 5.175, 13.539], [8.841, 10.075, 15.997], [8.682, 2.042, 12.733], [8.991, 2.382, 6.456], [5.299, 9.043, 7.355], [9.316, 6.219, 5.37], [7.864, 4.251, 18.486], [9.378, 1.804, 11.286], [4.609, 7.704, 7.938], [10.454, 5.196, 13.364], [7.707, 1.144, 13.691], [1.709, 9.863, 9.794], [9.418, 9.768, 7.718], [2.848, 1.388, 10.936], [7.113, 5.368, 9.897], [0.702, 3.888, 13.944], [4.287, 9.061, 11.752], [3.86, 3.095, 8.244], [1.38, 1.75, 6.815], [6.755, 5.609, 5.363], [0.487, 7.878, 17.927], [4.387, 7.614, 9.552], [10.026, 8.776, 5.369], [5.055, 3.831, 6.104], [4.477, 10.284, 14.013], [8.177, 1.479, 10.276], [8.08, 2.36, 7.81], [4.362, 7.53, 11.174], [0.356, 4.559, 10.457], [1.26, 9.234, 12.364], [10.437, 7.407, 7.568], [10.198, 3.12, 10.814], [5.292, 5.45, 6.036], [2.692, 6.386, 6.387], [2.57, 0.731, 9.529], [8.342, 5.941, 8.996], [3.46, 6.546, 12.139], [9.751, 5.451, 9.654], [0.071, 2.704, 6.729], [8.96, 0.892, 5.752], [4.438, 4.959, 9.691], [1.94, 3.017, 14.57], [1.821, 4.404, 9.766], [0.591, 9.638, 10.929], [9.948, 10.167, 6.22], [8.339, 5.241, 7.555], [8.464, 3.611, 5.537], [7.252, 1.735, 9.017], [10.304, 0.508, 11.288], [8.647, 0.859, 15.027], [5.925, 4.114, 11.695], [4.161, 2.634, 6.722], [5.199, 0.071, 7.87], [8.218, 5.172, 5.936], [0.951, 0.298, 6.217], [2.693, 2.35, 6.05], [10.4, 7.28, 5.937], [2.547, 5.174, 7.48], [3.906, 0.121, 8.849], [10.113, 8.605, 10.106], [8.208, 7.57, 8.837], [5.4, 6.366, 7.403], [3.919, 6.022, 5.353], [6.625, 0.3, 8.578], [1.715, 1.569, 8.379], [6.164, 2.885, 9.365], [4.995, 1.237, 6.744], [9.597, 8.398, 8.568], [3.162, 4.442, 8.808], [3.12, 7.67, 7.281], [1.366, 6.71, 5.536], [5.866, 4.279, 10.105], [3.822, 0.38, 16.416], [1.873, 9.799, 23.643], [1.874, 6.301, 23.647], [7.921, 1.404, 18.458], [4.049, 4.632, 19.466], [1.872, 2.798, 23.643], [3.959, 1.051, 19.619], [0.242, 6.312, 20.082], [1.421, 3.108, 18.002], [2.965, 6.438, 19.364], [2.889, 2.774, 19.473], [5.405, 4.725, 18.001], [1.051, 1.115, 18.326], [4.278, 4.551, 21.633], [8.332, 9.562, 19.496], [9.528, 4.557, 21.632], [3.024, 8.05, 23.219], [5.414, 9.76, 20.063], [3.125, 8.245, 17.558], [9.532, 8.049, 21.634], [1.51, 2.696, 16.097], [3.02, 1.049, 23.216], [6.799, 1.052, 21.83], [8.694, 6.954, 14.953], [0.438, 9.799, 22.114], [5.689, 6.301, 22.118], [4.188, 8.109, 19.444], [9.71, 8.018, 19.552], [9.525, 1.056, 21.631], [1.553, 4.551, 21.829], [9.564, 9.803, 23.582], [9.562, 2.804, 23.583], [8.298, 6.573, 19.437], [9.566, 6.301, 23.589], [0.167, 6.593, 14.22], [7.814, 6.456, 16.576], [1.444, 9.694, 17.725], [9.514, 4.766, 19.473], [6.803, 4.552, 21.827], [0.294, 4.845, 17.886], [2.544, 1.653, 13.919], [7.386, 7.468, 13.656], [4.274, 1.05, 21.633], [7.125, 6.3, 23.646], [4.315, 9.802, 23.591], [1.68, 9.365, 15.64], [6.416, 2.819, 18.115], [8.27, 1.051, 23.215], [2.917, 9.882, 19.324], [4.315, 6.298, 23.587], [8.274, 8.05, 23.217], [1.558, 8.05, 21.827], [3.021, 4.548, 23.217], [7.122, 2.803, 23.644], [6.805, 8.049, 21.829], [5.685, 2.802, 22.117], [7.124, 9.8, 23.644], [9.681, 0.856, 19.282], [9.85, 10.278, 17.272], [5.686, 9.8, 22.118], [5.791, 8.078, 18.125], [0.322, 9.732, 19.938], [0.435, 2.801, 22.114], [5.403, 0.982, 18.293], [8.272, 4.551, 23.217], [1.549, 1.05, 21.826], [6.738, 9.977, 18.398], [0.437, 6.302, 22.117], [5.421, 2.914, 19.958], [6.751, 6.188, 18.236], [4.28, 8.056, 21.636], [4.312, 2.8, 23.586], [6.865, 5.563, 12.676], [5.845, 8.891, 13.144], [4.556, 1.753, 14.977], [0.485, 5.385, 11.862], [2.842, 4.545, 17.737], [5.702, 5.301, 14.145], [3.651, 9.081, 15.658], [9.465, 8.822, 15.112], [3.813, 5.895, 14.081], [1.962, 6.358, 17.506], [5.56, 2.67, 16.385], [0.692, 8.577, 14.108], [2.98, 0.194, 12.462], [10.362, 2.861, 19.736], [7.375, 9.631, 16.526], [5.898, 7.178, 11.717], [3.332, 3.907, 14.542], [5.431, 6.311, 20.004], [2.632, 6.562, 15.609], [4.754, 7.766, 14.522], [6.309, 1.875, 13.995], [7.318, 10.214, 13.018]]}, "structure_after_r2SCAN": {"cell_angstrom": [10.5, 10.5, 29.0], "elements": "O Si O Si O O O Si Si Si Si O O O O O O O Si O O O O O O O O Si Si O O O Si Si Si Si O O O O O Si O Si Si O O Si O O O Si Si Si O O Si O O O O O O O O O O Si Si O O Si O O O O Hf O Hf O Hf O O O O O O O Hf O O O O Hf O Hf Hf Hf Hf Hf O O O O O O O O Hf Hf O O O O O O O O Hf Hf O O Hf O Hf O O Hf O Hf O Hf O O Hf O Hf O Hf Hf O Hf O O Zr Zr Zr O O O Zr O Zr Zr O Mg Mg O O O O O O O O O", "tags": "1110001101110111100011001101110100101100111100011110000000010000010000011221121111111212211212212211222212111121112221121222222221121121221211221111111111111111111111", "positions_angstrom": [[8.938, 5.375, 13.472], [9.129, 10.344, 15.858], [8.84, 2.253, 12.61], [8.991, 2.382, 6.456], [5.299, 9.043, 7.355], [9.316, 6.219, 5.37], [8.124, 4.664, 18.354], [9.466, 1.851, 11.178], [4.609, 7.704, 7.938], [10.591, 5.366, 13.291], [7.919, 1.359, 13.612], [1.734, 9.872, 9.74], [9.418, 9.768, 7.718], [2.853, 1.467, 10.878], [7.133, 5.369, 9.922], [0.865, 4.086, 13.892], [4.392, 9.227, 11.691], [3.86, 3.095, 8.244], [1.38, 1.75, 6.815], [6.755, 5.609, 5.363], [0.771, 8.273, 17.784], [4.393, 7.647, 9.544], [10.026, 8.776, 5.369], [5.055, 3.831, 6.104], [4.7, 10.556, 13.894], [8.236, 1.43, 10.241], [8.08, 2.36, 7.81], [4.432, 7.682, 11.155], [0.38, 4.609, 10.393], [1.383, 9.31, 12.304], [10.437, 7.407, 7.568], [10.248, 3.15, 10.637], [5.292, 5.45, 6.036], [2.692, 6.386, 6.387], [2.578, 0.748, 9.505], [8.342, 5.941, 8.996], [3.539, 6.728, 12.151], [9.765, 5.507, 9.63], [0.071, 2.704, 6.729], [8.96, 0.892, 5.752], [4.449, 4.957, 9.684], [2.136, 3.244, 14.474], [1.845, 4.43, 9.75], [0.646, 9.668, 10.898], [9.948, 10.167, 6.22], [8.339, 5.241, 7.555], [8.464, 3.611, 5.537], [7.265, 1.729, 9.024], [10.394, 0.56, 11.26], [8.933, 1.131, 14.899], [5.929, 4.246, 11.748], [4.161, 2.634, 6.722], [5.199, 0.071, 7.87], [8.218, 5.172, 5.936], [0.951, 0.298, 6.217], [2.693, 2.35, 6.05], [10.4, 7.28, 5.937], [2.547, 5.174, 7.48], [3.906, 0.121, 8.849], [10.126, 8.64, 10.103], [8.208, 7.57, 8.837], [5.4, 6.366, 7.403], [3.919, 6.022, 5.353], [6.625, 0.3, 8.578], [1.715, 1.569, 8.379], [6.194, 2.875, 9.457], [4.995, 1.237, 6.744], [9.597, 8.398, 8.568], [3.162, 4.442, 8.808], [3.12, 7.67, 7.281], [1.366, 6.71, 5.536], [5.863, 4.29, 10.149], [4.058, 0.732, 16.312], [2.167, 10.216, 23.481], [2.168, 6.718, 23.485], [8.229, 1.807, 18.264], [4.343, 5.013, 19.315], [2.165, 3.215, 23.482], [4.276, 1.437, 19.453], [0.533, 6.725, 19.919], [1.683, 3.49, 17.902], [3.272, 6.826, 19.246], [3.183, 3.136, 19.334], [5.669, 5.119, 17.83], [1.299, 1.499, 18.188], [4.572, 4.968, 21.472], [8.625, 9.994, 19.371], [9.821, 4.973, 21.471], [3.318, 8.466, 23.057], [5.703, 10.176, 19.905], [3.393, 8.592, 17.425], [9.825, 8.466, 21.472], [1.769, 2.994, 16.025], [3.314, 1.466, 23.054], [7.092, 1.468, 21.668], [8.881, 7.218, 14.758], [0.732, 10.216, 21.952], [5.982, 6.717, 21.956], [4.474, 8.509, 19.278], [9.998, 8.434, 19.394], [9.818, 1.472, 21.469], [1.847, 4.968, 21.667], [9.858, 10.22, 23.42], [9.856, 3.22, 23.422], [8.597, 6.997, 19.237], [9.86, 6.718, 23.427], [0.356, 6.774, 14.1], [8.017, 6.805, 16.398], [1.728, 10.09, 17.553], [9.781, 5.183, 19.314], [7.096, 4.969, 21.666], [0.552, 5.233, 17.739], [2.716, 1.878, 13.831], [7.584, 7.695, 13.447], [4.568, 1.467, 21.472], [7.419, 6.717, 23.485], [4.609, 10.218, 23.429], [1.963, 9.671, 15.494], [6.701, 3.217, 17.914], [8.563, 1.468, 23.053], [3.216, 10.287, 19.154], [4.609, 6.715, 23.425], [8.568, 8.467, 23.056], [1.852, 8.467, 21.666], [3.314, 4.965, 23.056], [7.416, 3.22, 23.483], [7.099, 8.466, 21.668], [5.978, 3.219, 21.955], [7.418, 10.216, 23.482], [9.96, 1.257, 19.135], [10.144, 10.597, 17.119], [5.98, 10.216, 21.956], [6.069, 8.486, 17.982], [0.616, 10.134, 19.791], [0.729, 3.218, 21.952], [5.712, 1.388, 18.12], [8.566, 4.968, 23.055], [1.843, 1.467, 21.665], [7.042, 10.383, 18.259], [0.731, 6.718, 21.956], [5.728, 3.316, 19.791], [7.016, 6.578, 18.083], [4.574, 8.473, 21.474], [4.606, 3.217, 23.424], [7.005, 5.73, 12.563], [6.035, 9.106, 12.994], [4.778, 2.078, 14.85], [0.555, 5.453, 11.768], [3.096, 4.92, 17.637], [5.911, 5.553, 14.09], [3.944, 9.424, 15.536], [9.708, 9.06, 14.992], [4.013, 6.133, 14.043], [2.205, 6.732, 17.43], [5.781, 3.068, 16.217], [0.966, 8.709, 14.081], [3.098, 0.368, 12.425], [10.645, 3.276, 19.598], [7.66, 9.955, 16.414], [5.98, 7.329, 11.641], [3.535, 4.129, 14.419], [5.735, 6.707, 19.852], [2.808, 6.838, 15.51], [4.987, 8.039, 14.431], [6.547, 2.116, 13.932], [7.519, 10.422, 12.975]]}, "run_times": ["melt and quench of 2 cells with the learned potential PET-MAD, 64 runs (166 atoms): 2,265 to 5,915 s each on 4 vCPUs (AMD EPYC, Intel Xeon).", "r²SCAN relaxation, 128 runs (166 atoms): 116 to 1,186 s each on 16 vCPUs (AMD EPYC, Intel Xeon).", "HSE06 single point, 4 runs (166 atoms): 663 to 795 s each on 16 vCPUs (AMD EPYC, Intel Xeon)."]}